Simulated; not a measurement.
{"formula": "Y3CuGa3", "space_group": "C2/m", "property": "Bader charges", "method": {"name": "r²SCAN, with Bader's analysis of the density", "program": "our DFT code", "known_error": "In our tests on over 100 crystals, our DFT code's and VASP's mean charges of an element differed by 0.01 e in the median, and by about 0.3 e at most, in perchlorates, where our DFT code's match a calculation with all the electrons."}, "notes": ["Sites are numbered by element in the order of the structure's list, and are given only where an element's atoms differ by 0.05 e or more.", "A Bader charge is not an oxidation state: in a salt it's usually smaller, and in an alloy it also counts how the atoms share the space.", "Our own script averages the atoms' charges, and gives any maximum of the density on a bond between two like atoms of a non-metal or metalloid to those atoms.", "Electrons between the atoms, as in an electride, count as an atom's unless the density has a maximum there."], "structure": {"cell": {"a": 10.571, "b": 4.327, "c": 14.209, "beta": 110.72}, "sites": [["Y", "4i", 0.0454, 0, 0.3858], ["Y", "4i", 0.1014, 0, 0.9223], ["Y", "4i", 0.2456, 0, 0.2289], ["Cu", "4i", 0.2488, 0, 0.6068], ["Ga", "4i", 0.3657, 0, 0.4557], ["Ga", "4i", 0.3888, 0, 0.924], ["Ga", "4i", 0.4619, 0, 0.7662]], "relaxed_in": "r²SCAN", "starting_structure": "a calculated one from the Alexandria database"}, "values": {"mean_charges_e": {"Y": 1.6, "Cu": -0.84, "Ga": -1.32}, "charges_of_unlike_sites_e": {"Y1": 1.63, "Y2": 1.57, "Y3": 1.6, "Ga1": -0.8, "Ga2": -1.59, "Ga3": -1.57}, "mean_basin_volumes_Å3": {"Y": 17.3, "Cu": 19.7, "Ga": 26.8}}, "ground_state": {"method": "r²SCAN", "program": "our DFT code", "energy_above_hull_meV_per_atom": 15, "magnetic_order": "none"}, "run_times": {"this_property": ["Our DFT code, r²SCAN single point with Bader charges (14 atoms, 288 k-points): 21 s on 16 vCPUs (AMD EPYC)."]}}